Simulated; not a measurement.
{"formula": "Cs2InI5", "space_group": "I4mm", "property": "refractive index and optical absorption", "method": {"name": "r²SCAN with spin–orbit coupling, by independent particles, with the shift that would give HSE06's gap without the coupling, and without excitons, local fields or phonons", "program": "dft", "known_error": "In our tests it missed 15 measured gaps of compounds of Tl, Pb or Bi by 0.4 eV on average, mostly too low, and eight refractive indices were 4% too high."}, "notes": ["Each transition is smeared by 0.1 eV, which limits how well an onset is placed.", "The onsets share the error of HSE06's gap. In our tests on 31 oxides and halides of Zn, Cd, Ga, In, Ge, Sn or Sb, HSE06's gap was nearly always narrower than the measured one, by 0.55 eV on average.", "The remaining notes are on the crystal's structure and ground state.", "The gap of a halide in r²SCAN+rVV10 is typically 25 to 35% too narrow, by our tests.", "With spin–orbit coupling a gap in r²SCAN+rVV10 is usually too narrow, so it needn't be nearer the real one than the gap without."], "structure": {"cell": {"a": 8.573, "c": 10.824}, "sites": [["Cs", "4b", 0, 0.5, 0], ["In", "2a", 0, 0, 0.203], ["I", "2a", 0, 0, 0.95], ["I", "8c", 0.2328, 0.2328, 0.2542]], "relaxed_in": "r²SCAN+rVV10", "starting_structure": "a guess, made by putting other elements into a known structure and scaling its cell"}, "values": {"refractive_index_at_long_wavelengths": 1.93, "electronic_permittivity": 3.73, "refractive_index_at_589_nm": 2.07, "refractive_index_at_589_nm_by_polarisation": {"across c": 2.12, "along c": 1.97}, "birefringence_at_long_wavelengths": 0.094, "birefringence_at_589_nm": 0.157, "abbe_number": null, "onset_of_direct_absorption_at_1_per_μm_eV": 2.31, "onset_above_band_gap_eV": 0.16, "onset_of_direct_absorption_at_10_per_μm_eV": 3.08, "direct_absorption_at_589_nm_per_μm": 0, "efficiency_of_an_ideal_solar_cell_0.5_μm_thick_by_direct_absorption_percent": 14.8}, "ground_state": {"method": "r²SCAN+rVV10", "program": "dft", "energy_above_hull_meV_per_atom": 33, "magnetic_order": "none"}, "notes_on_the_results": {"notes": ["Every transition is moved up by 0.53 eV, which without the coupling would make the least direct gap 2.49 eV, as in HSE06. The coupling narrows r²SCAN's least direct gap by 0.24 eV, to 1.72 eV, which the shift makes 2.25 eV. It narrows r²SCAN's band gap by 0.19 eV, and the same change turns the 2.35 eV in HSE06 into 2.15 eV.", "Some polarisation reaches 1 per μm at 2.27 eV, and at 2.50 eV all of them do, a spread of 0.22 eV. By axis, it is first reached at 2.27 eV across c and 2.50 eV along c.", "Up to 9 eV, the mean ε₂, smoothed by 0.1 eV, has peaks of 1.5 at 3.3 eV and 5.2 at 6.9 eV.", "The mean index rises by 0.1377 from 656 to 486 nm, for an Abbe number of 7.8, which doesn't count, since the crystal absorbs at or near those wavelengths.", "Sunlight (AM1.5G) offers 11.5 mA/cm² above the band gap of 2.15 eV, of which a film 500 nm thick on a mirror, with no reflection at its front, absorbs 8.7 by direct transitions. With only the radiative loss of a perfect absorber with that gap, a film's efficiency would be 14.8%.", "Without the coupling, by the same functional and shift, absorption would reach 1 per μm at 2.51 eV, which is 0.16 eV above its band gap of 2.35 eV; the spread between polarisations would be 0.32 eV; the index at 589 nm would be 2.04; a film's efficiency would be 11.0%."]}, "run_times": {"this_property": ["r²SCAN single point, 2 runs (8 atoms): 9 s (3×3×3 k-mesh) and 18 s (5×5×5 k-mesh) on 4 vCPUs (Intel Xeon).", "r²SCAN single point with band energies, 3 runs (8 atoms, 3×3×3 k-mesh): from 21 s (bands at 10 k-points) to 53 s (bands at 37 k-points) on 4 vCPUs (Intel Xeon), summing to 99 s.", "HSE06 single point with band energies (8 atoms, 3×3×3 k-mesh, bands at 5 k-points): 14 s on 16 vCPUs (AMD EPYC).", "r²SCAN+SOC single point with band energies (8 atoms, 3×3×3 k-mesh, with a search for the band edges over many further k-points): 8 s on 16 vCPUs (AMD EPYC).", "r²SCAN+SOC single point with independent-particle optics (8 atoms, 75 k-points, 4,800-point k-mesh for the optics, 246 bands): 8.3 min on 16 vCPUs (AMD EPYC).", "r²SCAN single point with independent-particle optics (8 atoms, 75 k-points, 4,800-point k-mesh for the optics, 123 bands): 3.1 min on 16 vCPUs (Intel Xeon).", "r²SCAN single point with independent-particle optics (8 atoms, 75 k-points, 123 bands, k·p interpolation between the k-points): 2.0 min on 4 vCPUs (Intel Xeon).", "Together these used 3.4 vCPU-hours."]}}